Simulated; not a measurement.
{"subject": "Diffusion of one Co adatom on two layers of pseudomorphic Ta on Mo(110)", "series": ["Adatoms on two layers of pseudomorphic Ta on Mo(110), in which the adatom changes", "Co adatoms on Mo(110), with a pseudomorphic cap beneath them, in which the cap changes"], "substrate": "The cell has Mo₄₈Ta₃₂ and one adatom, in 10.89 × 10.89 Å at 109°, and is 24.4 Å high. It was cut from the bcc crystal (a = 3.143 Å in r²SCAN+rVV10), with close-packed rows along x, and its lowest 32 atoms are held. The added element's arrangement is a chosen model, begun on the sites that continue the metal's own stacking, and wasn't compared with others, such as mixed, clustered or misfitted ones. The clean slab was relaxed in each semilocal method, also from one random shake, which found nothing lower by over 0.02 eV. No other reconstruction was tried, whatever the real face does.", "method": {"r²SCAN+rVV10": "Plane-wave PAW in the DFT code, with a cutoff of 510 eV (the middle of a smooth one), 3 × 3 k-points centred on Γ, Gaussian smearing of 0.15 eV extrapolated to zero, and a dipole correction. Spin is collinear, with a free moment. Each site and saddle is converged to 0.03 eV/Å on DFT's own forces, and each saddle's DFT curvature along its path is negative or nearly zero, unless a doubt says otherwise. Forces had an SCF tolerance of 1e-6 eV an atom, which is looser than the default. Each energy had the default, and the program's search for lower electronic states.", "PBEsol": "Converged in the same way at its own lattice constant (-0.4%), with a cutoff of 420 eV. Its points began at r²SCAN+rVV10's, and it had no search of its own for other sites or paths.", "RPBE": "Converged in the same way at its own lattice constant (+1.0%), with a cutoff of 420 eV. Its points began at r²SCAN+rVV10's, and it had no search of its own for other sites or paths.", "search": "The learned potential PET-OMat-S v1.0.0, corrected to this case's 17 r²SCAN+rVV10 points, proposed the structures. From 6 unlike places it found 1 site and traced 2 paths between sites, and 2 exchanges with one surface atom, of which DFT followed the lowest if it came within about 0.6 eV of the hops. Every energy here is DFT's, but which sites a saddle joins, and the stability of each point in other directions, rest on that corrected potential. An exchange that DFT didn't follow can still end far below the adatom's lowest site.", "left_out": "The energies have no zero-point or thermal part, and no spin–orbit coupling. The cell is neutral, and the surface has no defects but those named."}, "known_errors": ["No measurement on a strained, capped, alloyed or partly covered metal was compared. Against 87 measured barriers on flat faces, mostly of metals, r²SCAN+rVV10's median error is 26% (0.08 eV), more often too high than too low, which misses our mark of 20%. Between cases that share an adatom or a substrate and differ by over 0.1 eV, it has the right order in 169 of 186 pairs, with a mean error of 47% of the mean difference. The measurements have errors too, and those of different laboratories sometimes differ severalfold. On the 67 that all three have, the median errors are 25% in r²SCAN+rVV10, 26% in PBEsol and 19% in RPBE.", "Against 26 measured adsorption energies of metal atoms, nearly all on metals, r²SCAN+rVV10's median error is 26% (0.53 eV; always guessing the measured median gives 15%), and it binds too strongly in 21. That misses our mark of 10%.", "A harder search from other starts, begun on another potential, was made for 24 random cases of this sort. It changed none of 31 barriers by over 0.03 eV, and 2 more had a value in only one of the searches. Rearranged structures are only met by chance, and it met one over 0.1 eV below the usual search's lowest in 1 of those cases. In one its lowest site was 1.6 eV (20%) higher.", "In 15 random cases on flat metals, two more layers with a finer k-mesh and more vacuum changed barriers by a mean of 0.01 eV (2% of their mean size) and at most 0.03 eV, and adsorption energies by a mean of 0.04 eV (1% or less of their mean size) and at most 0.14 eV. In 1 case the larger cell gave no barrier. In one more the two cells' lowest sites were unlike structures, 2.8 eV apart.", "In 11 random cases on flat metals, a wider cell changed barriers by a mean of 0.01 eV (3% of their mean size) and at most 0.07 eV, and adsorption energies by a mean of 0.04 eV (1% of their mean size) and at most 0.11 eV. In one more the two cells' lowest sites were unlike structures, 1.1 eV apart."], "meanings": "An adsorption energy is from the clean slab and the free atom, and is negative where the atom binds. A barrier for hopping is the highest saddle on the lowest route that was found from the adatom's lowest site to a copy of it, less that site's energy. A structure counts as rearranged, and not as a site, if an atom of the slab has left its place, or if the adatom lies over 2 Å below where it would touch the slab from above (by covalent radii).", "energies_eV": {"barrier for hopping, in the easiest direction": {"r²SCAN+rVV10": 0.409, "PBEsol": 0.555, "RPBE": 0.479}, "adsorption energy": {"r²SCAN+rVV10": -4.571, "PBEsol": -5.438, "RPBE": -4.248}}, "agreement_between_methods": ["The barrier for hopping spans 0.146 eV among these 3 methods, or 30% of their mean size.", "The adsorption energy spans 1.190 eV among these 3 methods, or 25% of their mean size.", "They agree on the sign of each energy that more than one of them gives."], "rates_per_second": {"about": "At 25, 100, 250 and 400 °C, for crossing one copy of that saddle from the site that its barrier counts from, by transition-state theory with no tunnelling or recrossing. Every method takes r²SCAN+rVV10's prefactors, which treat the adatom alone, on a held slab, as a quantum harmonic oscillator. The prefactors haven't been checked against measurements, and an error of 0.1 eV in a barrier changes a rate 49-fold at 25 °C and 5.6-fold at 400 °C.", "hopping, in the easiest direction": {"prefactor": "2.2e12, 2.2e12, 2.2e12, 2.1e12 (from vibrations of 1.9, 4.3 and 5.5 THz at the site, and 3.7 and 5.5 THz across the saddle)", "r²SCAN+rVV10": "2.6e5, 6.5e6, 2.5e8, 1.9e9", "PBEsol": "9.0e2, 6.9e4, 9.7e6, 1.5e8", "RPBE": "1.7e4, 7.3e5, 5.2e7, 5.6e8", "fastest_over_slowest": "2.9e2, 94, 25, 12"}}, "routes_in_r²SCAN+rVV10": {"barrier for hopping, in the easiest direction": "Routes of this height span the whole plane. On the corrected potential one of them has 1 move, of 2.7 Å, and advances by (-0.9, 2.6) Å."}, "sites_and_saddles_in_r²SCAN+rVV10": {"lowest site": {"place": "a long bridge (the lattice's own site)", "nearest_neighbours_A": "2 Ta at 2.47, 2 Ta at 2.79", "height_over_the_clean_slab's_outermost_atom_A": 1.82, "most_displaced_atom_of_the_slab": "Ta, by 0.08 Å", "adatom's_Bader_charge_e": -0.45, "adatom's_Hirshfeld_moment_muB": 1.77, "cell's_moment_muB": 1.43, "change_in_the_work_function_eV": -0.32, "atoms_around_the_adatom_A": "Co 0.00 0.00 0.00; Ta 0.95 1.35 -1.84; Ta -0.95 -1.35 -1.84; Ta 1.77 -1.25 -1.76; Ta -1.77 1.25 -1.76; Ta 0.00 0.00 -4.23; Ta 0.02 -3.85 -1.80; Ta 3.64 1.26 -1.80; Ta -3.64 -1.26 -1.81; Ta -0.03 3.85 -1.80"}, "saddle of the hop": {"energy_over_the_lowest_site_eV": 0.409, "place": "a short bridge", "nearest_neighbours_A": "2 Ta at 2.45", "height_over_the_clean_slab's_outermost_atom_A": 1.95, "most_displaced_atom_of_the_slab": "Ta, by 0.08 Å", "adatom's_Bader_charge_e": -0.33, "adatom's_Hirshfeld_moment_muB": 1.92, "cell's_moment_muB": 1.72, "change_in_the_work_function_eV": -0.39, "adatom's_rough_share_of_the_motion_along_the_path": 0.96, "atoms_around_the_adatom_A": "Co 0.00 0.00 0.00; Ta -0.46 1.33 -2.01; Ta 0.46 -1.33 -2.01; Ta -2.23 -1.26 -1.88; Ta 2.23 1.26 -1.88; Ta -3.19 1.30 -1.93; Ta 3.19 -1.30 -1.93"}}, "clean_surface": {"work_function_eV": {"r²SCAN+rVV10": 5.2, "PBEsol": 5.06, "RPBE": 4.84}, "top_layer's_d_band_centre_from_the_Fermi_level_eV": {"r²SCAN+rVV10": {"Ta": 1.24}}}, "free_atom": {"moment_muB": {"r²SCAN+rVV10": 3.0, "PBEsol": 3.0, "RPBE": 3.0}}, "notes_on_the_results": {"doubts": ["The methods give the adatom unlike spins at its lowest site, with 1.8 μB in r²SCAN+rVV10, 0.0 μB in PBEsol and 0.9 μB in RPBE."]}, "run_times": ["r²SCAN+rVV10 relaxation of a bulk metal in the DFT code (1 atoms): 9 s on 8 vCPUs (AMD EPYC).", "r²SCAN+rVV10 relaxation of a clean slab (80 atoms): 716 s on 16 vCPUs (AMD EPYC).", "search for sites and paths on the learned potential PET-OMat-S v1.0.0 (81 atoms): 136 s on 8 vCPUs (Intel Xeon).", "r²SCAN+rVV10 single points that steer the search in the DFT code, 3 runs (81 atoms): 573 to 682 s each on 16 vCPUs (AMD EPYC 9755, Intel Xeon).", "search for sites and paths on the learned potential PET-OMat-S v1.0.0, corrected to the DFT points so far, 3 runs (81 atoms): 147 to 449 s each on 8 vCPUs (AMD EPYC).", "r²SCAN+rVV10 points that settle a minimum, and its search for lower states, in the DFT code (81 atoms): 2,432 s on 16 vCPUs (AMD EPYC).", "convergence of a site or saddle in the DFT code, with no result as it ran out of memory: 2,024 s on 16 vCPUs (Intel Xeon).", "r²SCAN+rVV10 points that settle a saddle, and its search for lower states, in the DFT code (81 atoms): 813 s on 32 vCPUs (AMD EPYC).", "r²SCAN+rVV10 single point of a clean slab, with the search for lower states, in the DFT code (80 atoms): 1,883 s on 16 vCPUs (AMD EPYC 9755).", "r²SCAN+rVV10 states of a free atom in the DFT code (1 atoms): 152 s on 8 vCPUs (AMD EPYC).", "r²SCAN+rVV10 single points for the adatom's vibrations in the DFT code, 2 runs (81 atoms): 2,469 to 4,269 s each on 16 vCPUs (AMD EPYC, Intel Xeon).", "PBEsol relaxation of a bulk metal in the DFT code (1 atoms): 7 s on 8 vCPUs (AMD EPYC).", "PBEsol relaxation of a clean slab, 2 runs (80 atoms): 31 to 375 s each on 16 vCPUs (AMD EPYC).", "PBEsol single point of a clean slab, with the search for lower states, in the DFT code (80 atoms): 596 s on 16 vCPUs (Intel Xeon).", "PBEsol states of a free atom in the DFT code (1 atoms): 26 s on 8 vCPUs (AMD EPYC).", "PBEsol points that settle a minimum, and its search for lower states, in the DFT code (81 atoms): 2,221 s on 16 vCPUs (Intel Xeon).", "PBEsol points that settle a saddle, and its search for lower states, in the DFT code (81 atoms): 1,519 s on 16 vCPUs (Intel Xeon).", "RPBE relaxation of a bulk metal in the DFT code (1 atoms): 7 s on 8 vCPUs (AMD EPYC).", "RPBE relaxation of a clean slab, 2 runs (80 atoms): 36 to 427 s each on 16 vCPUs (AMD EPYC).", "RPBE single point of a clean slab, with the search for lower states, in the DFT code (80 atoms): 656 s on 16 vCPUs (AMD EPYC).", "RPBE states of a free atom in the DFT code (1 atoms): 30 s on 8 vCPUs (AMD EPYC).", "RPBE points that settle a minimum, and its search for lower states, in the DFT code (81 atoms): 3,081 s on 16 vCPUs (Intel Xeon).", "RPBE points that settle a saddle, and its search for lower states, in the DFT code (81 atoms): 889 s on 16 vCPUs (Intel Xeon)."]}